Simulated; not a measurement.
{"formula": "Sn3GeTe4", "space_group": "R3m", "property": "surface energy and band edges", "of": {"face": "(1 1 -2 0)", "termination": "half a plane of Sn2Te2, with SnGeTe2 at 2.24 Å beneath it as cut"}, "method": {"name": "r²SCAN+rVV10 on a slab, with HSE06 for the band edges that are marked so", "program": "dft", "known_error": "In our tests on ten faces, ionisation energies were on average 0.4 eV off in HSE06 and 0.8 in r²SCAN, and up to 1.1 and 1.7 too low (MgO), and seven faces' affinities 0.3 and 0.4 eV off on average, and up to 0.9 and 1.2; the surface energy is untested."}, "notes": ["The cut leaves half of one plane on each side, and a face that ends in a whole plane can have very different values.", "The cut breaks 10.6 Sn–Te (3.05 to 3.24 Å) and 3.5 Ge–Te (2.84 Å) bonds per nm², for the two new faces together.", "The slab is bare and stoichiometric. A learned potential (PET-OMat) chose its cut and starting positions, from which r²SCAN+rVV10 relaxed it, with its middle held. A reconstruction may have been missed.", "The remaining notes are on the crystal's structure and ground state.", "The ground state's two gaps alone don't show whether spin–orbit coupling has inverted the bands.", "With spin–orbit coupling a gap in r²SCAN+rVV10 is usually too narrow, unless the bands are inverted, so it needn't be nearer the real one than the gap without."], "caution": "Some of these results are doubtful; see the notes after them.", "structure": {"cell": {"a": 8.819, "c": 11.111}, "sites": [["Sn", "9b", 0.1669, 0.8331, 0], ["Ge", "3a", 0, 0, 0.6442], ["Te", "3a", 0, 0, 0.1822], ["Te", "9b", 0.1613, 0.8387, 0.518]], "relaxed_in": "r²SCAN+rVV10", "starting_structure": "an ordered model of a disordered alloy, made by putting other elements into a structure from the Materials Project or the Crystallography Open Database and relaxing it with the learned potential PET-OMat", "slab": {"atoms": 40, "thickness_A": 22.0, "surface_cell": {"a": 6.3, "b": 8.99, "gamma": 88.5}}}, "values": {"surface_energy_J_per_m2": 0.43, "ionisation_energy_eV": 4.09, "electron_affinity_eV": 3.86, "ionisation_energy_hse06_eV": 4.12, "electron_affinity_hse06_eV": 3.79, "gap_at_face_eV": 0.24, "tensile_surface_stress_averaged_over_directions_N_per_m": 0.1, "outer_atoms_move_out_from_slab_middle_A": {"Sn": -0.25, "Te": -0.29}}, "ground_state": {"method": "r²SCAN+rVV10", "program": "dft", "energy_above_hull_meV_per_atom": 19, "magnetic_order": "none"}, "notes_on_the_results": {"notes": ["The values leave out spin–orbit coupling, which takes the crystal's gap from 0.24 to 0.08 eV, and can move both band edges. If it inverts the bands, the real face may have states that cross the gap.", "Another cut of this face gives 0.39 J/m².", "The remaining notes are on the crystal's structure and ground state.", "In r²SCAN+rVV10, a gap as narrow as this crystal's is often half the real one, or less."]}, "run_times": {"this_property": ["The learned potential PET-OMat, first guess at the structure, which DFT may not use (8 atoms): 11 s on 4 vCPUs (Intel Xeon).", "The learned potential PET-OMat, screening and relaxations of candidate slabs, 5 runs (at most 128 atoms): from 35 s (1 face) to 2.5 min (12 faces) on 16 vCPUs, summing to 5.9 min.", "r²SCAN+rVV10 single point, 20 runs: from 24 s (8 atoms, 891 k-points) to 3.1 min (48 atoms, 36 k-points, cell with vacuum) on 16 vCPUs (AMD EPYC), summing to 23 min.", "r²SCAN+rVV10 single point, 7 runs: from 19 s (8 atoms, 130 k-points) to 41 s (24 atoms, 6 k-points, cell with vacuum) on 4 vCPUs, summing to 3.6 min.", "r²SCAN+rVV10 relaxation in a fixed cell, 4 runs (12 k-points, cell with vacuum): from 47 s (24 atoms, 5 steps) to 97 s (40 atoms, 8 steps) on 16 vCPUs (AMD EPYC), summing to 4.5 min.", "r²SCAN+rVV10 single point with band energies, 2 runs (40 atoms, 20 k-points, bands at 20 k-points, cell with vacuum): 1.9 to 2.0 min each on 16 vCPUs (AMD EPYC).", "r²SCAN+rVV10 single point with band energies, 2 runs (8 atoms, bands at 1 k-point): 7 s (54 k-points) and 7 s (108 k-points) on 4 vCPUs (AMD EPYC).", "HSE06 single point with band energies, 3 runs (8 atoms, 54 k-points): from 27 s (bands at 3 k-points) to 33 s (bands at 2 k-points) on 16 vCPUs (AMD EPYC), summing to 87 s.", "HSE06 single point, 2 runs (24 atoms, 6 k-points, cell with vacuum): 8.9 to 9.1 min each on 16 vCPUs (AMD EPYC).", "Together these used 15 vCPU-hours.", "These runs were for 10 cuts of its faces together."]}}